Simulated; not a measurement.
{"formula": "Ba2ZnGa", "space_group": "P2_1/m", "property": "relaxed structure and formation energy", "method": {"name": "r²SCAN", "program": "dft", "known_error": "On alloys and other crystals with few anions or none in our tests, it missed measured formation enthalpies by 0.05 eV per atom and volumes by 1.5% on average. Its competing phases and elements may have used any of our builds. Put on one zero, their energies agreed within 0.13 meV per atom in nine of ten, but about one magnetic run in fifty ended in another state."}, "notes": ["A learned potential took the relaxation's first steps, and DFT finished it. No distortion of lower symmetry was looked for, except any that an order of spins or orbitals brings, so the crystal may be unstable against one.", "The hull is built from a list of measured and predicted phases of these elements, in the same method. Most of those were relaxed by a learned potential and then loosely by DFT, which in a few left the potential's cell as it was.", "The states at the Fermi level are averaged over about 0.1 eV.", "A label such as Ba1 counts that element's sites, in the structure's order.", "The formation energy is relative to bcc Ba, hcp Zn and α-Ga."], "caution": "Some of these results are doubtful; see the notes after them.", "values": {"formation_energy_eV_per_atom": -0.338, "energy_above_hull_meV_per_atom": 6, "cohesive_energy_eV_per_atom": 2.43, "band_gap_eV": 0.0, "states_at_fermi_level_per_eV_per_atom": 0.71, "unenhanced_sommerfeld_coefficient_mJ_per_K2_per_mol_of_atoms": 1.68, "density_g_per_cm3": 4.94, "volume_Å3_per_atom": 34.44, "magnetic_order": "ferromagnetic", "kind_of_order_is_decided_in_this_method": false, "net_moment_μB_per_formula_unit": 0.57, "dimensions_of_bonding": 3, "is_polar": false, "nearest_neighbours_Å": {"Zn–Ga": 2.47, "Ba–Zn": 3.37}, "neighbours": {"Ba1": "4 Zn (1 at 3.37, 1 at 3.38 and 2 at 3.78 Å), 3 Ga (1 at 3.44 and 2 at 3.75 Å) and 6 Ba (2 at 4.07, 2 at 4.18 and 2 at 4.21 Å)", "Ba2": "3 Zn (1 at 3.40 and 2 at 3.82 Å), 4 Ga (1 at 3.42, 1 at 3.45 and 2 at 3.74 Å) and 6 Ba (2 at 4.03, 2 at 4.12 and 2 at 4.18 Å)", "Zn": "2 Ga at 2.47 Å (140° apart) and 7 Ba at 3.37 to 3.82 Å", "Ga": "2 Zn at 2.47 Å (140° apart) and 7 Ba at 3.42 to 3.75 Å"}, "lowest_mixture_of_other_formulas": [{"formula": "Ba8Ga7", "space_group": "P2_13", "share_of_atoms": 0.536, "formation_energy_eV_per_atom": -0.468, "structure_is_from": "the Materials Project"}, {"formula": "Ba2Zn3", "space_group": "Immm", "share_of_atoms": 0.357, "formation_energy_eV_per_atom": -0.215, "structure_is_from": "Alexandria"}, {"formula": "Ba2Zn", "space_group": "I4/mmm", "share_of_atoms": 0.107, "formation_energy_eV_per_atom": -0.149, "structure_is_from": "the Materials Project"}], "energy_above_that_mixture_meV_per_atom": 6}, "structure": {"cell": {"a": 6.114, "b": 4.644, "c": 9.793, "beta": 97.8}, "sites": [["Ba", "2e", 0.2246, 0.25, 0.4202], ["Ba", "2e", 0.73, 0.25, 0.9293], ["Zn", "2e", 0.6924, 0.25, 0.2726], ["Ga", "2e", 0.1927, 0.25, 0.7682]], "relaxed_in": "r²SCAN", "before_relaxation": {"source": "a calculated one from the Alexandria database", "space_group": "P2_1/m", "cell": {"a": 6.231, "b": 4.672, "c": 9.818, "beta": 99.44}, "sites": [["Ba", "2e", 0.2219, 0.25, 0.4223], ["Ba", "2e", 0.7272, 0.25, 0.9282], ["Zn", "2e", 0.685, 0.25, 0.2739], ["Ga", "2e", 0.1847, 0.25, 0.771]]}}, "notes_on_the_results": {"notes": ["Learned potentials relaxed some other structures of this formula and put them higher, and DFT didn't calculate them, so one may still be lower. The nearest is in space group Fm-3m, and is estimated to lie about 55 meV per atom higher.", "The relaxed crystal is itself among the listed phases, one from Alexandria.", "The magnetic order is undecided, since the lowest states are too close to rank with confidence. DFT often gives a metal weak moments that the real one lacks, so this one's may not be real."]}, "run_times": {"relaxation_and_ground_state": ["The learned potential PET-MAD, first guess at the structure, which DFT may not use (8 atoms): 12 s on 4 vCPUs (Intel Xeon).", "r²SCAN single point, 8 runs (8 atoms): from 15 s (120 k-points, light settings) to 1.7 min (120 k-points, spin-polarised, light settings) on 4 vCPUs (AMD EPYC), summing to 5.8 min.", "r²SCAN single point, 5 runs: from 10 s (8 atoms, 324 k-points) to 26 s (8 atoms, 324 k-points, spin-polarised) on 16 vCPUs (AMD EPYC), summing to 84 s.", "r²SCAN relaxation, 3 runs (8 atoms): from 11 s (144 k-points, 4 steps) to 31 s (144 k-points, spin-polarised, 5 steps) on 16 vCPUs (AMD EPYC), summing to 60 s.", "r²SCAN single point with band energies (8 atoms, 324 k-points, bands at 241 k-points, spin-polarised): 32 s on 16 vCPUs (AMD EPYC).", "Together these used 71 vCPU-minutes."]}}